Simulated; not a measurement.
{"formula": "Cs2Sb", "space_group": "Pnma", "property": "an insulator's quasiparticle gap, as photoemission measures it", "method": {"name": "G₀W₀, starting from the crystal as relaxed in r²SCAN+rVV10", "program": "dft", "settings": {"start": "PBE"}, "as_run": ["G₀W₀ from PBE, by the DFT code, on the structure that r²SCAN+rVV10 relaxed in the DFT code, with the screening's full dependence on frequency and without spin–orbit coupling or phonons."], "by_quantity": ["band gap, least direct gap: G₀W₀ from PBE"], "in_general": "One step of many-body perturbation theory corrects a starting functional's band edges for screened exchange and correlation. Excitons, phonons and spin–orbit coupling, which usually lower absorption edges, are left out. Started from r²SCAN it averaged 0.1 eV above 24 simple solids' measured gaps, and started from HSE06 0.3, scattering by 0.2. From r²SCAN, shallow filled d levels left gaps too narrow, by 1.4 eV in CuCl and 0.5 in ZnO, probably partly because our basis is incomplete. The DFT code calculates the quasiparticle levels. Our own scripts extrapolate them in plane waves and k-points, interpolate the corrections onto the crystal's denser bands, and for heavy atoms may estimate spin–orbit coupling from its effect in r²SCAN.", "caveats": ["One step of GW depends on its start. From PBE it usually leaves gaps too narrow, most with shallow filled d levels, or where it more than doubles PBE's gap."]}, "notes": ["G₀W₀ from PBE, by the DFT code, on the structure that r²SCAN+rVV10 relaxed in the DFT code, with the screening's full dependence on frequency and without spin–orbit coupling or phonons."], "structure": {"cell": {"a": 16.051, "b": 6.346, "c": 11.129}, "sites": [["Cs", "4c", 0.0048, 0.25, 0.1727], ["Cs", "4c", 0.207, 0.25, 0.9123], ["Cs", "4c", 0.255, 0.25, 0.245], ["Cs", "4c", 0.4416, 0.25, 0.918], ["Sb", "4c", 0.1665, 0.25, 0.569], ["Sb", "4c", 0.347, 0.25, 0.5959]], "relaxed_in": "r²SCAN+rVV10", "starting_structure": "a measured one from the Crystallography Open Database"}, "values": {"band_gap_by_G₀W₀_from_PBE_in_eV": 1.05, "least_direct_gap_by_G₀W₀_from_PBE_in_eV": 1.15, "excess_of_the_least_direct_gap_over_the_band_gap_by_G₀W₀_from_PBE_in_eV": 0.1}, "notes_on_the_results": {"notes": ["Band gap by G₀W₀: 1.05 eV, indirect, from a point near k = (0.37, 0.26, 0) to Γ. At their nearest, the two edges' k-points lie 0.30 Å⁻¹ apart. The least direct gap is 1.15 eV, at Γ. Here k is in the reciprocal axes of the conventional cell.", "In PBE, G₀W₀'s two edge states lie 0.37 eV apart. With bare exact exchange in place of PBE's exchange and correlation they would lie 5.0 eV apart, so screening takes back 4.0 eV. The quasiparticles' weights Z are 0.70 at the top and 0.73 at the bottom.", "Convergence: 8 k-points, with the screening and the empty bands cut off at 100 eV, give an unconverged 0.97 eV. Extrapolating the mesh, from 4 and 8 points, changes that by +0.05 eV. Extrapolating the basis, by runs with harder PAW files and cutoffs of up to 220 eV on a coarser mesh, and by a remainder that is fitted to higher cutoffs in small cells, changes it by +0.03 eV. The numerical error is about ±0.07 eV, mostly from the basis.", "Spin–orbit coupling narrows r²SCAN's gap by 0.07 eV."], "on_the_method": {"caveats": ["The numerical error is about ±0.07 eV, mostly from the basis."], "uncertainty_of_the_calculation": {"band gap": "0.07 eV"}}}, "run_times": {"this_calculation": ["G₀W₀@PBE quasiparticle energies with their ground state, 3 runs (24 atoms): from 5.5 min (2 k-points, 2,706 bands, 100 eV screening cutoff) to 34 min (4 k-points, 2,706 bands, 100 eV screening cutoff) on 16 vCPUs, summing to 70 min.", "G₀W₀@PBE quasiparticle energies with their ground state, 3 runs (24 atoms): from 28 min (8 k-points, 2,706 bands, 100 eV screening cutoff) to 2.7 h (2 k-points, 8,556 bands, 220 eV screening cutoff) on 60 vCPUs (AMD EPYC), summing to 4.1 h.", "G₀W₀@PBE quasiparticle energies with their ground state, out of memory (24 atoms, 2 k-points, 260 eV screening cutoff): 4 s on 60 vCPUs (AMD EPYC).", "r²SCAN+rVV10 single point with band energies (24 atoms, 24 k-points, bands at 2 k-points): 29 s on 16 vCPUs (Intel Xeon).", "r²SCAN single point (24 atoms, 8 k-points): 16 s on 4 vCPUs (AMD EPYC).", "r²SCAN single point (24 atoms, 36 k-points): 10 s on 16 vCPUs (AMD EPYC).", "r²SCAN single point with band energies, 4 runs (24 atoms, 24 k-points): from 10 s (bands at 2 k-points) to 26 s (bands at 55 k-points) on 16 vCPUs (AMD EPYC), summing to 61 s.", "r²SCAN+SOC single point with band energies (24 atoms, 16 k-points, with a search for the band edges over many further k-points): 84 s on 16 vCPUs (AMD EPYC).", "Together these used 266 vCPU-hours."]}}